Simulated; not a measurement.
{"formula": "Mn2HfSnO6", "space_group": "R3", "property": "magnetic ground state among collinear orders", "method": {"name": "r²SCAN+U (U = 1.7 eV on Mn)", "program": "dft", "known_error": "On oxides and halides with a U in our tests, it told rightly whether a magnet has a net moment or is an antiferromagnet in 158 of 184, missed measured ordered moments by 0.3 μB on average, and gave an order to 10 of 11 that really have none. Its competing phases and elements may have used one too. Put on one zero, their energies agreed within 0.13 meV per atom in nine of ten, but about one magnetic run in fifty ended in another state."}, "notes": ["The moments are spins alone, and a site's is that within a sphere whose radius is about 0.4 of its atom's shortest bond.", "A label such as Mn1 counts that element's sites, in the structure's order.", "The values with spin–orbit coupling rest on a further run, with no atom moved and the spins started along c. All the others leave it out.", "In our tests on oxides of divalent Mn or Ni, the gap in r²SCAN with a U was mostly too narrow, by up to 1.8 eV."], "caution": "Some of these results are doubtful; see the notes after them.", "values": {"magnetic_order": "ferrimagnetic", "kind_of_order_is_decided_in_this_method": true, "net_moment_μB_per_formula_unit": 0.0, "site_moments_μB": {"Mn1": 4.18, "Mn2": -4.17}, "with_spin_orbit": {"sizes_of_spin_moments_μB": {"Mn": 4.17}}, "without_it_on_the_same_k_points": {"sizes_of_spin_moments_μB": {"Mn": 4.17}}, "list_of_orders": [{"order": "the ground state's order (spins opposed in all of the Mn1–Mn2 pairs at 3.89 Å and all at 3.94 Å)", "energy_meV_per_magnetic_atom": -18.9}, {"order": "spins opposed in 2/3 of the Mn1–Mn2 pairs at 3.89 Å and 2/3 at 3.94 Å", "energy_meV_per_magnetic_atom": -15.0}, {"order": "spins opposed in none of the Mn1–Mn2 pairs at 3.89 Å and all at 3.94 Å", "energy_meV_per_magnetic_atom": -12.7}, {"order": "spins opposed in all of the Mn1–Mn2 pairs at 3.89 Å and none at 3.94 Å", "energy_meV_per_magnetic_atom": -11.8}, {"order": "parallel spins", "energy_meV_per_magnetic_atom": 0}]}, "structure": {"cell": {"a": 5.393, "c": 14.23}, "sites": [["Mn", "3a", 0, 0, 0], ["Mn", "3a", 0, 0, 0.4967], ["Hf", "3a", 0, 0, 0.2174], ["Sn", "3a", 0, 0, 0.7154], ["O", "9b", 0.0494, 0.6961, 0.2873], ["O", "9b", 0.0486, 0.3509, 0.7862]], "relaxed_in": "r²SCAN+U (U = 1.7 eV on Mn)", "starting_structure": "a calculated one from the Alexandria database"}, "ground_state": {"method": "r²SCAN+U", "program": "dft", "energy_above_hull_meV_per_atom": 21}, "notes_on_the_results": {"notes": ["By their coarse meshes of k-points, the list's energies can be several meV off.", "Its opposed Mn moments are equal, as in an antiferromagnet, and it counts as ferrimagnetic only because no symmetry relates their sites. Spins are opposed in all of the Mn1–Mn2 pairs at 3.89 Å and in all at 3.94 Å.", "This is the lowest state found from eight collinear starts. The list's distances and energies, per Mn, are from rougher runs with fewer k-points, on the structure relaxed from parallel spins. With the full k-points, and relaxed only where that promised a gain, this state lies 18.9 meV per Mn below parallel spins. Relaxing this order promised next to no gain, so its structure is the one to which the parallel start relaxed. The list leaves out further states, from −11.5 up."]}}